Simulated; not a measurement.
{"formula": "BaV2O5(SeO3)", "space_group": "Pnma", "property": "relaxed structure and ground state", "method": {"name": "rev-vdW-DF2", "program": "VASP 6.6.1", "in_general": "The crystal is relaxed with density functional theory in VASP, a plane-wave PAW code, using rev-vdW-DF2, a nonlocal van der Waals functional, with spin. DFT starts from a learned potential's guess (PET-MAD or PET-OMat) where that lies near the starting structure, and from the starting structure too where the guess goes far. A few collinear magnetic orders are tried wherever a moment survives, and the relaxation keeps the starting symmetry unless such an order lowers it. All this is at 0 K, for perfectly ordered crystals, without zero-point energy, spin–orbit coupling or a Hubbard U. VASP gives the energies, forces and stresses, and our own optimiser moves the atoms and the cell, with the stress corrected for the finite cutoff."}, "structure": {"cell": {"a": 13.918, "b": 5.399, "c": 8.996}, "sites": [["Ba", "4c", 0.0784, 0.25, 0.1944], ["V", "4c", 0.2861, 0.25, 0.4388], ["V", "4c", 0.342, 0.25, 0.0272], ["Se", "4c", 0.1017, 0.25, 0.7763], ["O", "4c", 0.2768, 0.25, 0.1846], ["O", "4c", 0.3019, 0.25, 0.6151], ["O", "4c", 0.4555, 0.25, 0.0773], ["O", "4c", 0.4821, 0.25, 0.7398], ["O", "8d", 0.111, 0.0023, 0.9061], ["O", "8d", 0.1912, 0.0138, 0.4189]], "relaxed_in": "rev-vdW-DF2", "starting_structure": "a measured one from the Crystallography Open Database", "before_relaxation": {"space_group": "Pnma", "cell": {"a": 13.929, "b": 5.379, "c": 8.985}, "sites": [["Ba", "4c", 0.0768, 0.25, 0.1924], ["V", "4c", 0.2851, 0.25, 0.4332], ["V", "4c", 0.3419, 0.25, 0.0232], ["Se", "4c", 0.1009, 0.25, 0.779], ["O", "4c", 0.2772, 0.25, 0.18], ["O", "4c", 0.3011, 0.25, 0.6082], ["O", "4c", 0.4542, 0.25, 0.073], ["O", "4c", 0.4826, 0.25, 0.74], ["O", "8d", 0.1099, 0.0047, 0.9034], ["O", "8d", 0.1913, 0.0127, 0.4135]]}}, "values": {"volume_Å3_per_atom": 14.08, "density_g_per_cm3": 4.38, "formation_energy_eV_per_atom": -2.28, "band_gap_eV": 1.82, "least_direct_gap_eV": 1.88, "magnetic_order": "none"}, "measured": ["Measured at an unlisted temperature: a = 13.929 Å, b = 5.379 Å and c = 8.985 Å (Yeon et al., Inorganic Chemistry, 2011; COD 4327889). The relaxed volume is 0.4% larger. In the measured cell, the relaxed fractional coordinates put every atom within 0.07 Å of its measured place."], "notes_on_the_results": {"notes": ["Relaxed BaV₂O₅(SeO₃): space group Pnma, 48 atoms in the primitive cell, 14.08 Å³ per atom, 4.38 g/cm³", "Neighbours: Ba has 12 O at 2.67 to 3.25 Å. V1 has 6 O (1 at 1.60, 4 at 1.84 to 2.00 and 1 at 2.29 Å) [VO₆ octahedron, uneven bonds, angles 82 to 101°]. V2 has 4 O (1 at 1.64, 1 at 1.68 and 2 at 1.79 Å) [VO₄ tetrahedron, angles 106 to 113°]. Se has 3 O (1 at 1.67 and 2 at 1.78 Å) [SeO₃ trigonal pyramid]. O1 has 2 V at 1.68 and 2.29 Å (144° apart) and 1 Ba at 2.76 Å. O2 has 1 V at 1.60 Å and 2 Ba at 3.25 Å. O3 has 1 V at 1.64 Å and 1 Ba at 2.67 Å. O4 has 1 Se at 1.67 Å and 2 Ba at 2.86 Å. O5 has 1 Se at 1.78 Å, 1 V at 2.00 Å (Se–O–V 131°) and 2 Ba at 2.95 and 3.10 Å. O6 has 2 V at 1.79 and 1.84 Å (133° apart) and 1 Ba at 2.86 Å. The shortest V–V distance is 3.33 Å and Ba–V 3.63 Å.", "DFT ends in this structure both from the starting structure and from a learned potential's guess.", "Formation energy: −2.280 eV per atom, from bcc Ba (space group Im-3m), bcc V (space group Im-3m), trigonal Se (space group P3_121) and O₂ molecules.", "Magnetism: no moments survive from a start with parallel spins.", "Band gap (rev-vdW-DF2): 1.82 eV, indirect, from the zone-boundary point k = (0, 0.5, 0.5) to Γ. The least direct gap is 1.88 eV, at Γ. Here k is in the reciprocal axes of the conventional cell."]}, "run_times": {"this_calculation": ["The learned potential PET-OMat, first guess at the structure, which DFT may not use (48 atoms): 17 s on 4 vCPUs (AMD EPYC).", "VASP, rev-vdW-DF2 single point, 3 runs (48 atoms): from 9.3 min (8 k-points, spin-polarised, light settings) to 9.5 min (36 k-points) on 32 vCPUs (AMD EPYC), summing to 28 min.", "The learned potential PET-OMat, finite-difference Hessian to precondition DFT's relaxation, 2 runs (48 atoms): 11 to 12 s each on 4 vCPUs (Intel Xeon).", "VASP, rev-vdW-DF2 relaxation, 2 runs (48 atoms, 6 steps): 18 min (6 k-points) and 22 min (8 k-points) on 32 vCPUs (AMD EPYC).", "VASP, rev-vdW-DF2 single point with band energies (48 atoms, 16 k-points, bands at 57 k-points): 36 min on 32 vCPUs (AMD EPYC).", "Together these used 55 vCPU-hours."]}}